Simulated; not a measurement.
{"formula": "Sr4V2O4(Se2O5)(SeO3)4", "space_group": "Fdd2", "property": "effective masses", "method": {"name": "r²SCAN without spin–orbit coupling or phonons, as the bare bands' conductivity masses, averaged over each edge's carriers at 300 K", "program": "The DFT code and BoltzTraP2 26.3.1"}, "notes": ["A carrier's mass is the harmonic mean over directions.", "The distance to the next band is the least at one k-point, among the states within 0.1 eV of the edge.", "A density-of-states mass gives the effective density of states at 300 K, and can lie under the conductivity mass where a band isn't parabolic.", "Values are capped at 50 mₑ. A heavier mass is only rough, and the interpolation's noise can make it far too light.", "Coordinates of k are in the reciprocal axes of the conventional cell.", "The remaining notes are on the crystal's structure and ground state.", "In our tests on thirteen oxides of pentavalent V, the gap in r²SCAN was from 13% narrower than the measured one to 30% wider, and more often wider."], "caution": "Some of these results are doubtful; see the notes after them.", "values": {"electron_mass_mₑ": "over 50", "electron_masses_by_direction_mₑ": {"along b": "over 50", "along a": "over 50", "along c": "over 50"}, "electron_density_of_states_mass_mₑ": 30, "effective_density_of_conduction_states_at_300_K_per_cm3": 4.1e+21, "conduction_bottom_at": "zone-boundary point k = (0.5, 0.5, 0.5)", "distance_to_the_next_conduction_band_eV": 0.0, "hole_mass_mₑ": 7.4, "hole_masses_by_direction_mₑ": {"along c": 5.6, "along a": 8.7, "along b": 8.8}, "hole_density_of_states_mass_mₑ": 4.7, "effective_density_of_valence_states_at_300_K_per_cm3": 2.5e+20, "valence_top_at": "Γ", "distance_to_the_next_valence_band_eV": 0.0}, "structure": {"cell": {"a": 12.15, "b": 25.342, "c": 12.896}, "sites": [["Sr", "16b", 0.1076, 0.2142, 0], ["Sr", "16b", 0.1209, 0.3775, 0.9769], ["V", "16b", 0.1072, 0.1303, 0.2554], ["Se", "16b", 0.0992, 0.0617, 0.9579], ["Se", "16b", 0.1082, 0.4497, 0.7235], ["Se", "16b", 0.1233, 0.0235, 0.507], ["O", "8a", 0, 0, 0.44], ["O", "16b", 0.0156, 0.4236, 0.5312], ["O", "16b", 0.0339, 0.4056, 0.7978], ["O", "16b", 0.0388, 0.2131, 0.5551], ["O", "16b", 0.0474, 0.0524, 0.8367], ["O", "16b", 0.0585, 0.165, 0.1596], ["O", "16b", 0.0696, 0.0504, 0.6146], ["O", "16b", 0.0703, 0.1546, 0.3978], ["O", "16b", 0.0768, 0.2166, 0.802], ["O", "16b", 0.0808, 0.3279, 0.46], ["O", "16b", 0.0871, 0.3706, 0.1891]], "relaxed_in": "r²SCAN", "starting_structure": "a measured one from the Crystallography Open Database"}, "ground_state": {"method": "r²SCAN", "program": "dft", "energy_above_hull_meV_per_atom": 0, "magnetic_order": "none"}, "notes_on_the_results": {"notes": ["The conduction band comes within 0.02 eV of its bottom at Γ too.", "Electrons, whose edge lies at the zone-boundary point k = (0.5, 0.5, 0.5): 64 mₑ along b, 190 along a and 260 along c, with a harmonic mean of 120. Their band comes within 0.02 eV of that edge at Γ, where the gap counts as direct. Their density-of-states mass, with all bands and valleys, is 30.0 mₑ. At the edge's own wavevector, the next band lies 0.01 eV higher. Among the states within 0.1 eV of the edge, that vertical distance falls to zero."], "on_the_method": {"known_error": "We have no test on bands as narrow as its electrons' and holes', whose masses depend strongly on the functional, and whose real carriers often hop as small polarons."}}, "run_times": {"this_property": ["r²SCAN single point with band energies, 5 runs (66 atoms, 9 k-points): from 40 s (bands at 14 k-points) to 9.8 min (bands at 320 k-points) on 16 vCPUs (AMD EPYC), summing to 24 min.", "BoltzTraP2, band interpolation and Boltzmann transport (66 atoms, 13 bands, 109 irreducible k-points): 5 s on 4 vCPUs (AMD EPYC).", "Together these used 6.4 vCPU-hours."]}}